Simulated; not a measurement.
{"formula": "Cs2CoP4O12", "space_group": "P2_1/c", "property": "orbital make-up of the electronic states", "method": {"name": "r²SCAN+U (U = 2.3 eV on Co), with Löwdin's projections of the states", "program": "our DFT code", "known_error": "In our tests on eleven compounds of Cr to Ni, VASP's U, which acts on other orbitals than our DFT code's, gave the d states 1 to 9 points more of the valence edge, in one made the lowest empty state another band's, and moved the d states' centre up by up to 0.4 eV and the anion's p down by up to 0.6 in the five where those were compared, while another choice of orbitals often changes a share by 10 to 60% of itself."}, "notes": ["Our DFT code projects the states on free atoms' orbitals, made orthogonal by Löwdin's method, and our own script averages over energy, so counts and shares are approximate.", "A shell's centre is the mean energy of the middle 80% of its filled states, over all its element's atoms, and its marks are the means around their 10% and 90% points. Its count includes its share of the bonds, so a formally empty shell has one too.", "Energies are from the valence-band top, and states are counted down to −12 eV, or −17 for Cs 5p. A shell may have gaps between its marks, so its centre is a mean and needn't be a level. Weight in a distant band can pull a mark far out, and the centre too.", "The U lowers the filled states of the shell that it acts on and raises the empty ones, so these figures depend on its size.", "The shares of the highest filled and the lowest empty state are means over any states that are degenerate with them. Those within 0.3 eV can differ, since a flatter band nearby can outweigh that state.", "The rest of the states lies in shells that aren't named, such as most elements' outer s, or in no orbital, as between the atoms. Most metals' empty p shells aren't projected on, so their neighbours' counts and shares take in part of that weight.", "The empty d shell of Cs isn't projected on, so the other atoms' shares take in part of that weight.", "These states are calculated without spin–orbit coupling, which would split Cs 5p.", "The remaining notes are on the crystal's structure and ground state.", "In our tests on oxides, the gap in r²SCAN with a U missed measured ones by 0.5 eV on average, and was about as often too wide as too narrow.", "r²SCAN+U can choose the wrong magnetic order, or give one to a crystal that really has none."], "caution": "Some of these results are doubtful; see the notes after them.", "values": {"filled_shells": {"Cs 5p": {"electrons_per_atom": 6.0, "centre_eV": -6.7, "lower_mark_eV": -7.1, "upper_mark_eV": -5.8}, "Co 3d": {"electrons_per_atom": 7.2, "centre_eV": -2.05, "lower_mark_eV": -5.0, "upper_mark_eV": 0.0}, "P 3p": {"electrons_per_atom": 1.1, "centre_eV": -6.37, "lower_mark_eV": -10.4, "upper_mark_eV": -2.6}, "O 2p": {"electrons_per_atom": 5.0, "centre_eV": -3.83, "lower_mark_eV": -7.7, "upper_mark_eV": -1.5}}, "shares_within_0.3_eV_of_the_valence_band_top_percent": {"Co 3d": 80, "O 2p": 18, "P 3p": 1, "the rest": 1}, "shares_within_0.3_eV_of_the_conduction_band_bottom_percent": {"Co 3d": 96, "O 2p": 2, "the rest": 2}, "shares_of_the_highest_filled_state_percent": {"Co 3d": 78, "O 2p": 20, "the rest": 1}, "shares_of_the_lowest_empty_state_percent": {"Co 3d": 96, "O 2p": 2, "the rest": 2}}, "structure": {"cell": {"a": 8.48, "b": 12.205, "c": 12.933, "beta": 111.06}, "sites": [["Cs", "4e", 0.0882, 0.1083, 0.3283], ["Cs", "4e", 0.2466, 0.0606, 0.0233], ["Co", "4e", 0.4579, 0.7312, 0.189], ["P", "4e", 0.1254, 0.7324, 0.9731], ["P", "4e", 0.1774, 0.1445, 0.692], ["P", "4e", 0.43, 0.7251, 0.9297], ["P", "4e", 0.4764, 0.0426, 0.6835], ["O", "4e", 0.0319, 0.1487, 0.569], ["O", "4e", 0.0727, 0.6565, 0.4271], ["O", "4e", 0.1016, 0.1129, 0.7741], ["O", "4e", 0.202, 0.7154, 0.0953], ["O", "4e", 0.2469, 0.677, 0.9152], ["O", "4e", 0.2801, 0.0418, 0.6682], ["O", "4e", 0.2828, 0.2458, 0.7084], ["O", "4e", 0.4188, 0.6996, 0.3367], ["O", "4e", 0.4224, 0.6011, 0.7123], ["O", "4e", 0.4748, 0.0711, 0.3319], ["O", "4e", 0.4727, 0.114, 0.5777], ["O", "4e", 0.4879, 0.2302, 0.9559]], "relaxed_in": "r²SCAN+U (U = 2.3 eV on Co)", "starting_structure": "a calculated one from the Materials Project"}, "ground_state": {"method": "r²SCAN+U", "program": "our DFT code", "energy_above_hull_meV_per_atom": 0, "magnetic_order": "antiferromagnetic"}, "notes_on_the_results": {"notes": ["What a shell has below the lowest energy that is counted, as in the 2s bands of N, O and F, is left out, so its count can be short. That limit may run through a band here, so the marks and centres of P 3p may depend on it.", "The highest energy at which Cs 5p holds most of the states is −6.49 eV, with no empty range between that and the next filled states.", "The remaining notes are on the crystal's structure and ground state.", "The electrons with a U may settle in several states, and this is the lowest that a search found in this cell."]}, "run_times": {"this_property": ["Our DFT code, r²SCAN+U single point with density of states (76 atoms, 3×3×3 k-mesh, 175-point k-mesh for the density of states, spin-polarised): 29 min on 16 vCPUs (Intel Xeon)."]}}